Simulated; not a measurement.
{"formula": "ScPaTe4", "space_group": "C2/m", "property": "Bader charges", "method": {"name": "r²SCAN+rVV10, with Bader's analysis of the density", "program": "our DFT code", "known_error": "In our tests on over 100 crystals, our DFT code's and VASP's mean charges of an element differed by 0.01 e in the median, and by about 0.3 e at most, in perchlorates, where our DFT code's match a calculation with all the electrons."}, "notes": ["Sites are numbered by element in the order of the structure's list, and are given only where an element's atoms differ by 0.05 e or more.", "A Bader charge is not an oxidation state: in a salt it's usually smaller, and in an alloy it also counts how the atoms share the space.", "Our own script averages the atoms' charges, and gives any maximum of the density on a bond between two like atoms of a non-metal or metalloid to those atoms.", "The values leave out spin–orbit coupling.", "The remaining notes are on the crystal's structure and ground state.", "Few compounds of Pa have been made, so a missing competing phase is likelier than usual.", "Without spin–orbit coupling, a narrow gap in r²SCAN+rVV10 of a compound of Sb, Te, Hg or Tl can be too wide as well as too narrow.", "With spin–orbit coupling a gap in r²SCAN+rVV10 is usually too narrow, so it needn't be nearer the real one than the gap without."], "values": {"mean_charges_e": {"Sc": 1.68, "Pa": 1.88, "Te": -0.89}, "charges_of_unlike_sites_e": {"Te1": -0.86, "Te2": -0.92}, "mean_basin_volumes_Å3": {"Sc": 12.0, "Pa": 21.9, "Te": 43.0}}, "structure": {"cell": {"a": 15.273, "b": 4.25, "c": 7.178, "beta": 117.86}, "sites": [["Sc", "2a", 0, 0, 0], ["Pa", "2d", 0, 0.5, 0.5], ["Te", "4i", 0.13, 0, 0.458], ["Te", "4i", 0.375, 0, 0.037]], "relaxed_in": "r²SCAN+rVV10", "starting_structure": "a calculated one from the Alexandria database"}, "ground_state": {"method": "r²SCAN+rVV10", "program": "our DFT code", "energy_above_hull_meV_per_atom": 27, "magnetic_order": "none"}, "run_times": {"this_property": ["Our DFT code, r²SCAN+rVV10 single point with Bader charges (6 atoms, 192 k-points): 22 s on 4 vCPUs (AMD EPYC)."]}}